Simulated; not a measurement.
{"formula": "MnNiGe", "space_group": "Pnma", "property": "surface energy and work function", "of": {"face": "(0 0 1)", "termination": "Mn, with Ge at 0.37 Å beneath it as cut"}, "method": {"name": "r²SCAN on a slab", "program": "dft", "known_error": "In our r²SCAN tests on four faces of Fe and Ni, work functions were 0.25 to 1.0 eV too low, and Fe's mean surface energy matched measurement; other magnets' are untested."}, "notes": ["The slab was started in the crystal's magnetic order, and no other was tried at the face.", "The surface stress is rough: in our test on one face of a metal, it went from 0.8 to 1.9 N/m with the mesh and the thickness.", "The moments are sizes, for each element's outermost atoms, however deep those lie. Each is within a sphere whose radius is about 0.4 of its atom's shortest bond, so a change in that bond at the face changes the value by that alone.", "The cut breaks 26.8 Mn–Ni (2.77 to 2.81 Å), 17.8 Mn–Ge (2.63 Å) and 8.9 Ni–Ge (2.33 Å) bonds per nm², for the two new faces together.", "The slab is bare and stoichiometric. A learned potential (PET-OMat) chose its cut and starting positions, from which r²SCAN relaxed it. A reconstruction may have been missed, and no other thickness was tried.", "The remaining notes are on the crystal's structure and ground state.", "A real form can lie above another if it is made at high pressure or temperature. DFT can also misrank two forms, as r²SCAN puts rutile above anatase, and hcp Co above bcc.", "r²SCAN can give a metal moments that are too large, or that the real one lacks, and can choose the wrong order.", "r²SCAN's large moments on Mn made several metals' volumes over 5% too large in our tests."], "caution": "The crystal's structure or ground state is in some doubt; see the notes after the results.", "structure": {"cell": {"a": 6.094, "b": 3.678, "c": 7.05}, "sites": [["Mn", "4c", 0.0305, 0.25, 0.1786], ["Ni", "4c", 0.1429, 0.25, 0.56], ["Ge", "4c", 0.2595, 0.25, 0.874]], "relaxed_in": "r²SCAN", "starting_structure": "a calculated one from the Materials Project", "slab": {"atoms": 24, "thickness_A": 14.1, "surface_cell": {"a": 3.68, "b": 6.09, "gamma": 90.0}}}, "values": {"surface_energy_J_per_m2": 1.7, "work_function_eV": 4.43, "tensile_surface_stress_averaged_over_directions_N_per_m": 1.7, "outer_atoms_move_out_from_slab_middle_A": {"Mn": -0.16}, "moment_within_spheres_of_topmost_atoms_μB": {"Mn": 3.94}, "their_moment_within_spheres_in_the_crystal_μB": {"Mn": 3.53}}, "ground_state": {"method": "r²SCAN", "program": "dft", "energy_above_hull_meV_per_atom": 14, "magnetic_order": "ferromagnetic"}, "notes_on_the_results": {"notes": ["The remaining notes are on the crystal's structure and ground state.", "The crystal lies 14 meV per atom above another structure of this formula, one from our own calculations in space group P-62m."]}, "run_times": {"this_property": ["The learned potential PET-OMat, first guess at the structure, which DFT may not use (12 atoms): 9 s on 4 vCPUs (Intel Xeon).", "The learned potential PET-OMat, screening and relaxations of candidate slabs, 3 runs (at most 96 atoms): from 80 s (1 face) to 2.8 min (13 faces) on 16 vCPUs, summing to 5.7 min.", "r²SCAN relaxation in a fixed cell (60 atoms, 24 k-points, spin-polarised, cell with vacuum, 4 steps): 8 s on one H100 GPU.", "r²SCAN single point (60 atoms, 48 k-points, spin-polarised, cell with vacuum): 6.7 min on 16 vCPUs (Intel Xeon).", "r²SCAN single point (12 atoms, 1,344 k-points, spin-polarised): 5.5 min on 4 vCPUs (Intel Xeon Platinum 8488C).", "r²SCAN relaxation in a fixed cell, 2 runs (24 atoms, 60 k-points, spin-polarised, cell with vacuum): 58 s (4 steps) and 64 s (5 steps) on 16 vCPUs (AMD EPYC).", "r²SCAN single point, 4 runs (spin-polarised): from 35 s (12 atoms, 1,320 k-points) to 78 s (24 atoms, 135 k-points, cell with vacuum) on 16 vCPUs (AMD EPYC), summing to 3.8 min.", "Together these used 5.2 vCPU-hours and 8 s of an H100.", "These runs were for 3 cuts of its faces together."]}}